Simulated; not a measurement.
{"formula": "Co2MnGe", "space_group": "Fm-3m", "property": "core-level shift in X-ray photoemission", "of": {"line": "Mn 2p", "reference": "ferromagnetic MnP, in space group 62"}, "method": {"name": "r²SCAN without spin–orbit coupling, with a core electron lifted to the Fermi level on one atom in a supercell of 32 atoms, and the valence electrons relaxed (ΔSCF). Our own script subtracts the reference crystal's result", "program": "VASP 6.6.1", "known_error": "Our only tests on magnets were ten lines of Fe, Co, Ni, NiO, Co₃Sn₂S₂, CuBi₂O₄ and VN (to which r²SCAN gives moments), of which divalent Cu's lay 1.5 eV below the measured one, and the others from 0.7 below to 0.4 above, while in ionic oxides without moments most lines were about 1 eV too high."}, "notes": ["A positive shift is a higher binding energy than the reference's. The initial-state part is from the level's depth in the ground state, and the screening part is positive where the hole is screened less well than in the reference. Satellites, vibrations and surfaces are left out.", "The level's depth is from the crystal's own cell, and the screening part from two runs of the supercell with the same settings, with the hole and without. There the hole's atom is a species of its own, and the others may have softer PAW files.", "The reference was calculated at its measured structure.", "The remaining notes are on the crystal's structure and ground state.", "r²SCAN can give a metal moments that are too large, or that the real one lacks, and can choose the wrong order."], "structure": {"cell": {"a": 5.685}, "sites": [["Co", "8c", 0.25, 0.25, 0.25], ["Mn", "4a", 0, 0, 0], ["Ge", "4b", 0.5, 0.5, 0.5]], "relaxed_in": "r²SCAN", "starting_structure": "a calculated one from the Materials Project"}, "values": {"binding_energy_from_the_fermi_level_eV": 638.36, "binding_energy_shift_eV": -0.34, "initial_state_part_eV": -0.94, "screening_part_eV": 0.6, "counted_from": "the Fermi level", "reference_counted_from": "the Fermi level"}, "ground_state": {"method": "r²SCAN", "program": "our DFT code", "energy_above_hull_meV_per_atom": 0, "magnetic_order": "ferromagnetic"}, "notes_on_the_results": {"notes": ["The spins were started in the crystal's ferromagnetic order. The calculated moment on Mn, if it is real, would split the line into a multiplet. That is left out, since the level is averaged over both spins, so a spectrum's tallest peak may lie elsewhere.", "In the reference, the hole changes its atom's moment from 1.9 to 0.3 μB, which is part of the screening there."]}, "run_times": {"this_property": ["VASP, r²SCAN ground state with its core levels, 2 runs (spin-polarised): 1.9 min (4 atoms, 17×17×17 k-mesh) and 4.5 min (8 atoms, 896 k-points) on 16 vCPUs.", "VASP, r²SCAN ΔSCF core-level binding energy from a ground state and a core-hole run, 2 runs (32 atoms, 4×4×4 k-mesh, spin-polarised): 22 to 39 min each on 16 vCPUs.", "Together these used 18 vCPU-hours.", "Its runs, timed or not, include those on its reference."]}}